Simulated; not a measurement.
{"formula": "NaLi2(NH)(NH2)", "space_group": "Pm", "property": "refractive index and optical absorption", "method": {"name": "r²SCAN by independent particles, moved to HSE06's gap, without excitons, local fields, phonons or spin–orbit coupling", "program": "dft", "known_error": "In our tests on 54 crystals with direct gaps over 1.2 eV, it missed the refractive index measured below the gap by 3% on average, while Abbe numbers were about a quarter too high, and absorption near the edge was often only half the measured."}, "notes": ["The onsets share the error of HSE06's gap. In our tests on 150 semiconductors to which it gave 1 to 4 eV, HSE06 missed the measured gap by 0.3 eV on average, and was up to about 1 eV too narrow in ionic ones.", "The remaining notes are on the crystal's structure and ground state.", "The gap in r²SCAN is typically 20 to 30% too narrow, by our tests."], "caution": "Some of these results are doubtful; see the notes after them.", "structure": {"cell": {"a": 3.575, "b": 3.574, "c": 5.706, "beta": 101.53}, "sites": [["Na", "1a", 0, 0, 0], ["Li", "1a", 0.3164, 0, 0.6153], ["Li", "1b", 0.8224, 0.5, 0.6435], ["N", "1a", 0.771, 0, 0.4008], ["N", "1b", 0.3604, 0.5, 0.802], ["H", "1b", 0.4982, 0.5, 0.9782], ["H", "2c", 0.6322, 0.2186, 0.3053]], "relaxed_in": "r²SCAN", "starting_structure": "a calculated one, made by putting other elements into a structure from the Materials Project or the Crystallography Open Database and relaxing it with the learned potential PET-OMat"}, "values": {"refractive_index_at_long_wavelengths": 1.71, "electronic_permittivity": 2.93, "refractive_index_at_589_nm": 1.77, "refractive_index_at_589_nm_by_polarisation": {"at 43° from a": 1.73, "along b": 1.76, "at 31° from c": 1.81}, "birefringence_at_long_wavelengths": 0.047, "birefringence_at_589_nm": 0.086, "abbe_number": null, "onset_of_direct_absorption_at_1_per_μm_eV": 2.84, "onset_above_band_gap_eV": 0.34, "onset_of_direct_absorption_at_10_per_μm_eV": 5.11, "direct_absorption_at_589_nm_per_μm": 0, "efficiency_of_an_ideal_solar_cell_0.5_μm_thick_by_direct_absorption_percent": 5.8}, "ground_state": {"method": "r²SCAN", "program": "dft", "energy_above_hull_meV_per_atom": 16, "magnetic_order": "none"}, "notes_on_the_results": {"notes": ["Every transition is moved up by 0.87 eV, which makes the least direct gap 2.76 eV, as in HSE06. The band gap in HSE06 is 2.50 eV, and without phonons nothing is absorbed between the two.", "The transition across r²SCAN's least direct gap, at Γ, is weak: its Kane energy 2|p|²/m is 0.38 eV, as a mean over polarisations. The first transition at that point whose mean Kane energy is 1 eV or more lies 2.84 eV higher.", "Some polarisation reaches 1 per μm at 2.78 eV, and at 3.85 eV all of them do, a spread of 1.07 eV. The first polarisation lies along b and the last at 49° from c, 90° apart.", "Up to 10 eV, the mean ε₂, smoothed by 0.1 eV, has a peak of 3.7 at 9.0 eV.", "The mean index rises by 0.0561 from 656 to 486 nm, for an Abbe number of 13.7, which doesn't count, since with phonons the crystal would absorb some of that light across its indirect gap.", "Sunlight (AM1.5G) offers 6.2 mA/cm² above the band gap of 2.50 eV, of which a film 500 nm thick on a mirror, with no reflection at its front, absorbs 2.9 by direct transitions. With only the radiative loss of a perfect absorber with that gap, a film's efficiency would be 5.8%."]}, "run_times": {"this_property": ["HSE06 single point with band energies (8 atoms, 144 k-points, bands at 5 k-points): 7 s on 16 vCPUs (AMD EPYC).", "r²SCAN single point with independent-particle optics (8 atoms, 224 k-points, 112-point k-mesh for the optics, 33 bands, k·p interpolation between the k-points): 26 s on 4 vCPUs (Intel Xeon).", "r²SCAN single point with independent-particle optics (8 atoms, 224 k-points, 1 k-point for the optics, 11 empty bands): 11 s on 4 vCPUs (Intel Xeon).", "Together these used 4.3 vCPU-minutes."]}}